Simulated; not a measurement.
{"formula": "Si", "space_group": "Fd-3m", "property": "the gap in a hybrid whose share of exact exchange follows the crystal's screening", "method": {"name": "a dielectric-dependent hybrid, starting from the crystal as relaxed in r²SCAN", "program": "dft", "run_in": "DD-r²SCANH", "in_general": "DD-r²SCANH is r²SCAN with a share 1/ε∞ of exact exchange at every range. Elements beyond Ni bring spin–orbit coupling, except beside some lanthanides. Zero-point motion, narrowing wide gaps by up to 1 eV, is omitted. Allowing for both, over 39 solids (Riemelmoser et al., 2026, Nat. Commun. 17, 8323) its mean error was 0.1 eV for gaps under 4.5 eV and 0.4 above. HSE06 rivals it only below 2 eV. The DFT code gives the permittivity and the levels, and our own scripts find the band edges among them.", "caveats": ["This hybrid has no fitted number, but its authors chose r²SCAN as its base by agreement with measured band gaps, and this crystal may have been among those compared."]}, "notes": ["The DFT code calculated the crystal as relaxed in r²SCAN, with no atom moved, in the dielectric-dependent hybrid DD-r²SCANH, which here is r²SCAN with 8.5% exact exchange at every range.", "That share is the inverse of the electronic permittivity, which by perturbation theory in r²SCAN is 11.7."], "structure": {"origin_choice": 2, "cell": {"a": 5.444}, "sites": [["Si", "8a", 0.125, 0.125, 0.125]], "relaxed_in": "r²SCAN", "starting_structure": "a measured one from the Crystallography Open Database"}, "values": {"band_gap_by_DD-r²SCANH_in_eV": 1.13, "excess_of_the_least_direct_gap_over_the_band_gap_by_DD-r²SCANH_in_eV": 2.03, "electronic_permittivity_by_r²SCAN": 11.71}, "notes_on_the_results": {"notes": ["Band gap in DD-r²SCANH, without spin–orbit coupling: 1.13 eV, indirect, from Γ to a point near k = (0.86, 0, 0). The least direct gap is 3.17 eV, at Γ. Here k is in the reciprocal axes of the conventional cell."]}, "run_times": {"this_calculation": ["r²SCAN DFPT permittivity and Born charges with their ground state (2 atoms, 7×7×7 k-mesh, 8×8×8 k-mesh for the field's response in a reduced basis): 6 s on 4 vCPUs (Intel Xeon).", "r²SCAN-based global hybrid single point (2 atoms, 7×7×7 k-mesh): 9 s on 16 vCPUs (Intel Xeon).", "r²SCAN-based global hybrid single point with band energies (2 atoms, 7×7×7 k-mesh, bands at 3 k-points): 5 s on 16 vCPUs (Intel Xeon 6975P-C).", "Together these used 4.1 vCPU-minutes."]}}